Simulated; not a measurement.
{"formula": "La2Ni3PdGe4", "space_group": "P-4m2", "property": "relaxed structure and formation energy", "method": {"name": "r²SCAN", "program": "dft", "known_error": "On alloys and other crystals with few anions or none in our tests, it missed measured formation enthalpies by 0.05 eV per atom and volumes by 1.5% on average. Its competing phases and elements may have used any of our builds. Put on one zero, their energies agreed within 0.13 meV per atom in nine of ten, but about one magnetic run in fifty ended in another state."}, "notes": ["A learned potential took the relaxation's first steps, and DFT finished it. No distortion of lower symmetry was looked for, except any that an order of spins or orbitals brings, so the crystal may be unstable against one.", "The hull is built from a list of measured and predicted phases of these elements, in the same method. Most of those were relaxed by a learned potential and then loosely by DFT, which in a few left the potential's cell as it was.", "In our tests the cohesive energies of 22 transition metals missed by 0.4 eV per atom on average, and a compound carries its elements' errors in proportion.", "The states at the Fermi level are averaged over about 0.1 eV.", "A label such as Ni1 counts that element's sites, in the structure's order.", "Our list of phases has no other structure of this formula, so none was compared."], "structure": {"cell": {"a": 4.24, "c": 9.8}, "sites": [["La", "2g", 0, 0.5, 0.2553], ["Ni", "1a", 0, 0, 0], ["Ni", "2g", 0, 0.5, 0.6184], ["Pd", "1b", 0.5, 0.5, 0], ["Ge", "1c", 0.5, 0.5, 0.5], ["Ge", "1d", 0, 0, 0.5], ["Ge", "2g", 0, 0.5, 0.8651]], "relaxed_in": "r²SCAN", "before_relaxation": {"source": "a calculated one from the Alexandria database", "space_group": "P-4m2", "cell": {"a": 4.271, "c": 9.84}, "sites": [["La", "2g", 0, 0.5, 0.2545], ["Ni", "1a", 0, 0, 0], ["Ni", "2g", 0, 0.5, 0.62], ["Pd", "1b", 0.5, 0.5, 0], ["Ge", "1c", 0.5, 0.5, 0.5], ["Ge", "1d", 0, 0, 0.5], ["Ge", "2g", 0, 0.5, 0.8653]]}}, "values": {"formation_energy_eV_per_atom": -0.747, "energy_above_hull_meV_per_atom": 10, "cohesive_energy_eV_per_atom": 4.89, "band_gap_eV": 0.0, "states_at_fermi_level_per_eV_per_atom": 0.6, "unenhanced_sommerfeld_coefficient_mJ_per_K2_per_mol_of_atoms": 1.42, "density_g_per_cm3": 8.02, "volume_Å3_per_atom": 17.62, "magnetic_order": "none", "dimensions_of_bonding": 3, "is_polar": false, "nearest_neighbours_Å": {"Ni–Ge": 2.42, "Pd–Ge": 2.5, "La–Ge": 3.2}, "neighbours": {"La": "8 Ge (4 at 3.20 and 4 at 3.22 Å), 6 Ni (4 at 3.24 and 2 at 3.28 Å) and 2 Pd at 3.28 Å [1 more Ge at 3.82 Å]", "Ni1": "4 Ge at 2.50 Å, 4 Pd at 3.00 Å and 4 La at 3.28 Å", "Ni2": "5 Ge at 2.42 Å and 4 La at 3.24 Å", "Pd": "4 Ge at 2.50 Å, 4 Ni at 3.00 Å and 4 La at 3.28 Å", "Ge1 and Ge2": "4 Ni at 2.42 Å, 4 Ge at 3.00 Å and 4 La at 3.20 Å", "Ge3": "3 Ni (1 at 2.42 and 2 at 2.50 Å), 2 Pd at 2.50 Å and 4 La at 3.22 Å [1 more La at 3.82 Å]"}, "shortest_distances_of_other_pairs_Å": {"Ni–Ni": 3.79}, "lowest_mixture_of_other_formulas": [{"formula": "LaNi2Ge2", "space_group": "I4/mmm", "share_of_atoms": 0.5, "formation_energy_eV_per_atom": -0.701, "structure_is_from": "the Materials Project"}, {"formula": "LaNiPdGe2", "space_group": "P4/nmm", "share_of_atoms": 0.5, "formation_energy_eV_per_atom": -0.814, "structure_is_by_analogy": true}], "energy_above_that_mixture_meV_per_atom": 10}, "notes_on_the_results": {"notes": ["The formation energy is relative to double hcp La, ferromagnetic fcc Ni, fcc Pd (ferromagnetic in r²SCAN, unlike the real metal; the moments lower that metal by about 10 meV per Pd atom) and diamond Ge.", "The relaxed crystal is itself among the listed phases, one from Alexandria.", "No lower state came from starting with parallel or opposed spins."]}, "run_times": {"relaxation_and_ground_state": ["The learned potential PET-OMat, first guess at the structure, which DFT may not use (10 atoms): 6 s on 4 vCPUs (AMD EPYC).", "r²SCAN single point, 9 runs: from 14 s (10 atoms, 200 k-points, light settings) to 2.0 min (20 atoms, 98 k-points, spin-polarised, light settings) on 4 vCPUs (AMD EPYC), summing to 5.8 min.", "r²SCAN single point, 2 runs (20 atoms, spin-polarised, light settings): 25 s (100 k-points) and 34 s (128 k-points) on 16 vCPUs (AMD EPYC).", "r²SCAN relaxation, 2 runs (10 atoms): 13 s (256 k-points, 5 steps) and 17 s (486 k-points, 4 steps) on 16 vCPUs (AMD EPYC).", "r²SCAN single point with band energies (10 atoms, 256 k-points, bands at 126 k-points): 12 s on 16 vCPUs (AMD EPYC).", "Together these used 51 vCPU-minutes."]}}